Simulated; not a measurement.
{"formula": "C15H13ClN2O2S", "space_group": "P-1", "property": "orbital make-up of the electronic states", "method": {"name": "r²SCAN+rVV10, with Löwdin's projections of the states", "program": "our DFT code", "known_error": "In our tests on 61 crystals, our DFT code and VASP agreed within 0.05 eV on a centre and 1 point on a share nine times in ten, but another choice of orbitals often changes a share by 10 to 60% of itself, and typically moves a centre by 0.1 eV, or by 0.3 for an early metal's d and 0.7 for a metal's p."}, "notes": ["Our DFT code projects the states on free atoms' orbitals, made orthogonal by Löwdin's method, and our own script averages over energy, so counts and shares are approximate.", "A shell's centre is the mean energy of the middle 80% of its filled states, over all its element's atoms, and its marks are the means around their 10% and 90% points. Its count includes its share of the bonds, so a formally empty shell has one too.", "Energies are from the valence-band top, and states are counted down to −12 eV. A shell may have gaps between its marks, so its centre is a mean and needn't be a level. Weight in a distant band can pull a mark far out, and the centre too.", "The shares of the highest filled and the lowest empty state are means over any states that are degenerate with them. Those within 0.3 eV can differ, since a flatter band nearby can outweigh that state.", "The rest of the states lies in shells that aren't named, such as most elements' outer s, or in no orbital, as between the atoms.", "The remaining notes are on the crystal's structure and ground state.", "In a crystal of molecules, the gap in r²SCAN+rVV10 was typically 35 to 45% narrower than by G₀W₀ in our tests."], "caution": "Some of these results are doubtful; see the notes after them.", "structure": {"cell": {"a": 6.081, "b": 9.97, "c": 11.435, "alpha": 93.91, "beta": 93.88, "gamma": 93.91}, "sites": [["C", "2i", 0.0003, 0.3663, 0.3024], ["C", "2i", 0.001, 0.6531, 0.095], ["C", "2i", 0.0222, 0.7863, 0.2815], ["C", "2i", 0.0585, 0.8861, 0.8179], ["C", "2i", 0.0874, 0.3122, 0.7986], ["C", "2i", 0.1236, 0.2, 0.1644], ["C", "2i", 0.1565, 0.3284, 0.2242], ["C", "2i", 0.1807, 0.7197, 0.6788], ["C", "2i", 0.2041, 0.7128, 0.0706], ["C", "2i", 0.2104, 0.8461, 0.7394], ["C", "2i", 0.2246, 0.8461, 0.2544], ["C", "2i", 0.2447, 0.9888, 0.4296], ["C", "2i", 0.318, 0.8081, 0.1502], ["C", "2i", 0.3467, 0.4242, 0.205], ["C", "2i", 0.3877, 0.405, 0.6821], ["H", "2i", 0.0198, 0.4657, 0.3484], ["H", "2i", 0.0503, 0.1862, 0.6378], ["H", "2i", 0.0921, 0.419, 0.9679], ["H", "2i", 0.0786, 0.9844, 0.8653], ["H", "2i", 0.0845, 0.0281, 0.4081], ["H", "2i", 0.2246, 0.9068, 0.4879], ["H", "2i", 0.2762, 0.6839, -0.0108], ["H", "2i", 0.2967, 0.6883, 0.6161], ["H", "2i", 0.3515, 0.9145, 0.7258], ["H", "2i", 0.3561, 0.0698, 0.4729], ["H", "2i", 0.3705, 0.4806, 0.3828], ["H", "2i", 0.3649, 0.4378, 0.8533], ["H", "2i", 0.4776, 0.8549, 0.1334], ["O", "2i", 0.3418, 0.9443, 0.3256], ["O", "2i", 0.4256, 0.4325, 0.1096], ["N", "2i", 0.2894, 0.3823, 0.7807], ["N", "2i", 0.4265, 0.5045, 0.304], ["S", "2i", 0.3069, 0.341, 0.5452], ["Cl", "2i", 0.3107, 0.1398, 0.0699]], "relaxed_in": "r²SCAN+rVV10", "starting_structure": "a measured one from the Crystallography Open Database"}, "values": {"filled_shells": {"C 2p": {"electrons_per_atom": 2.6, "centre_eV": -5.25, "lower_mark_eV": -9.5, "upper_mark_eV": -1.3}, "H 1s": {"electrons_per_atom": 0.6, "centre_eV": -6.17, "lower_mark_eV": -10.0, "upper_mark_eV": -3.5}, "O 2p": {"electrons_per_atom": 4.4, "centre_eV": -4.36, "lower_mark_eV": -7.9, "upper_mark_eV": -1.3}, "N 2p": {"electrons_per_atom": 3.5, "centre_eV": -6.38, "lower_mark_eV": -10.5, "upper_mark_eV": -1.5}, "S 3p": {"electrons_per_atom": 4.4, "centre_eV": -1.57, "lower_mark_eV": -5.1, "upper_mark_eV": -0.2}, "Cl 3p": {"electrons_per_atom": 5.0, "centre_eV": -3.55, "lower_mark_eV": -6.9, "upper_mark_eV": -1.4}}, "shares_within_0.3_eV_of_the_valence_band_top_percent": {"C 2p": 43, "S 3p": 36, "O 2p": 11, "N 2p": 6, "H 1s": 2, "Cl 3p": 1, "the rest": 2}, "shares_within_0.3_eV_of_the_conduction_band_bottom_percent": {"C 2p": 69, "O 2p": 13, "S 3p": 8, "N 2p": 5, "Cl 3p": 1, "H 1s": 1, "the rest": 4}, "shares_of_the_highest_filled_state_percent": {"C 2p": 58, "S 3p": 13, "O 2p": 13, "N 2p": 12, "Cl 3p": 2, "H 1s": 2, "the rest": 1}, "shares_of_the_lowest_empty_state_percent": {"C 2p": 70, "O 2p": 12, "S 3p": 6, "N 2p": 6, "H 1s": 1, "the rest": 5}}, "ground_state": {"method": "r²SCAN+rVV10", "program": "our DFT code", "energy_above_hull_meV_per_atom": 250, "magnetic_order": "none"}, "notes_on_the_results": {"notes": ["What a shell has below the lowest energy that is counted, as in the 2s bands of N, O and F, is left out, so its count can be short. That limit may run through a band here, so the marks and centres of N 2p may depend on it."]}, "run_times": {"this_property": ["Our DFT code, r²SCAN+rVV10 single point with density of states (68 atoms, 36 k-points, 270-point k-mesh for the density of states): 2.9 min on 16 vCPUs (AMD EPYC)."]}}